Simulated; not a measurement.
{"film": "amorphous InGaZnO₄", "defect": "one added F", "series": "Added F atoms in amorphous InGaZnO₄, from site to site", "method": "Plane-wave PAW DFT in our DFT code, at the one k-point (¼, ¼, ¼) and at the film's own fixed lattice. r²SCAN found the structures, with the middle of a smooth cutoff at 330 eV in the searches and then at 540 eV. HSE06, DD-PBE0 and HISS are single points at those structures, at 510 eV. DD-PBE0 has 1/ε∞ = 0.276 of exact exchange, by the film's calculated ε∞, and HISS is a double range-separated hybrid. An even number of electrons was relaxed without spin, and then tested for a lower magnetic state in r²SCAN, but not in the hybrids. \"HSE06, relaxed\" is no single point, but has each structure converged again in HSE06. At each charge DFT relaxed starting structures about the site. Where a first round of those gave a form of the wanted sort, with an even number of electrons, a learned potential proposed more. The lowest form of that sort was taken, which needn't be the lowest in the cell. Where hops were searched, it then settled, step by step, into any lower minimum that it reaches with its charge kept, either over less than 0.2 eV or, if that minimum is no hop away, by a way no higher than its lowest hop. The film wasn't annealed about it. Only the ion F⁻ was searched, between the film's atoms or in the place of an O that it pushes out. The first starts lay within about 3.5 Å of the chosen O, and were followed wherever they relaxed to. A formation energy has the Fermi level at the same method's conduction edge, counts F from ½F₂ at rest, and has Kumagai and Oba's correction for a charge's images. The edges are from a 2×2×2 mesh through Γ. Electrons that spread over more than a quarter of the atoms are the band's, and give no value. Atoms' charges and spins, lengths and harmonic wavenumbers are r²SCAN's, the last with all but the defect's own atoms held. A free energy adds the ideal gases, those atoms' modes and an O₂'s spin states, less the chosen O's three modes for each O of the film that those atoms include or replace, and no other change in the film's vibrations or edges. To see whether the glass itself had relaxed, each of r²SCAN's forms was undone and relaxed, which can miss a gain. A form one hop away wasn't, and may include one. It's the end of a hop that was recorded, and others may end lower. In, Ga and Zn count as bonded to O, F or N within 2.65, 2.35 and 2.5 Å, and to Cl within 0.35 more. Two anions are bonded within 2.1 Å, or 2.3 with Cl. A metal's count of O leaves out an added O₂. Its bond to O is broken or made if it passes that length by 0.15 Å on both sides. Coordinates are in Å from the middle of the defect's anions, or from the O that has most of a lone hole, as are a form's distances to the chosen site and to other forms. The film's change leaves out any atom that is added or taken out, with its bonds.", "film's_making": "The film is modelled by 8 cubic, periodic and stoichiometric cells of 168 atoms, with no surface and no hydrogen of their own. A learned potential cooled each from a melt, at 10 K/ps from 1,900 to 700 K, at no pressure. r²SCAN relaxed the cells to zero pressure, though a cube keeps a shear stress of about 1 GPa, and aged them: it put a vacancy (neutral, and +2) or a proton at each O, or a hydride beside each metal atom, relaxed, undid that and relaxed again, and kept any form that was over 0.04 eV lower with no O–O or metal–metal bond. A wider search can still find lower ones. A sputtered or ALD film isn't made so, and its structure may differ.", "known_errors": "At 30 sites of ten such defects in three compositions, r²SCAN's search was repeated with up to twice the starts and other random shakes. Of their 55 forms, 51 kept their energy within 0.05 eV. The other four differed by 0.3 to 0.5 eV (20 to 35% of r²SCAN's mean gap), two each way, so a search can miss a lower form. In cells four times as large, relaxed again in r²SCAN at the lower cutoff and with no new search, 55 formation energies moved by 0.13 eV, and 39 levels by 0.12 (root mean squares; both about 9% of that gap). Those of charged added O, of two holes and of two trapped electrons moved by up to 0.5. At the same structures, 16 r²SCAN levels differed in VASP by 0.04 eV, and 47 formation energies by 0.08 (root mean squares; 3 and 6% of that gap).", "lab_check": "No energy or level of this defect in an amorphous film was compared with a measurement, so those and their trends with composition are unchecked. In crystals, the enthalpies of making ZnF₂ and GaF₃ from their metals' oxides and F₂, with O₂ given off, were compared with measured ones, at 298 K and with r²SCAN's harmonic modes. HSE06's were 2.5% off (0.05 eV for each F; a root mean square), within our bar of 0.2 eV, r²SCAN's and DD-PBE0's 3%, and HISS's 6%. HSE06's gap of amorphous InGaZnO₄ is 21% under measured ones, and DD-PBE0's and HISS's are 8 to 9% over.", "cell": {"atoms": "In24 Ga24 Zn24 O96", "side_Å": 12.93, "film's_density_g/cm³": 5.84}, "site": "cell 2, site 136, an O that was chosen at random, apart from its cell's others", "cell's_gap_eV": {"r²SCAN": 1.43, "HSE06": 2.58, "DD-PBE0": 3.53, "HISS": 3.49, "HSE06, relaxed": 2.64}, "calculated_static_permittivity_in_the_correction": 13.1, "charges": [{"charge": "−1", "starting_structures": "45", "it_is": "a fluoride ion", "its_anions": [{"atom": "F", "its_metals_(and_how_many_O_each_has)": "Ga at 1.90 Å (4 O), Zn at 2.07 Å (3 O)", "Bader_charge_e": -0.79}], "from_the_chosen_site_Å": 2.92, "film's_change": {"furthest_move": "O by 0.97 Å", "move_over_0.5_Å": "2 O and 2 Zn", "bonds_made": "2 Ga–O and 2 Zn–O"}, "atoms_within_3.5_Å_xyz": "F 0.00 0.00 0.00; Ga -0.30 1.15 1.48; Zn 1.86 -0.87 -0.28; O -0.07 -0.27 2.62; O -0.12 2.66 -0.25; O 2.16 0.61 -1.58; Ga 1.28 2.23 -1.43; O -0.70 -2.87 0.55; O -2.06 0.76 -2.07; O 2.77 -0.16 1.22; O -2.07 1.69 1.44; O 1.41 -2.13 -1.69; O 1.10 2.19 2.07; Ga -0.17 -3.07 -1.17; In -2.16 2.43 -0.72; Ga 1.69 -0.74 2.88; Zn -2.38 -2.17 1.28", "its_own_atoms'_wavenumbers_cm⁻¹": [417, 263, 227], "formation_energy_eV": {"r²SCAN": -3.07, "HSE06": -2.99, "DD-PBE0": -3.41, "HISS": -3.47, "HSE06, relaxed": -3.02}, "of_which_the_images'_correction_in_r²SCAN_eV": 0.11, "to_add_for_a_free_energy_eV": {"against": "1 bar of F₂", "100 °C": 0.33}}], "note_on_the_runs": "A run of rough relaxations has up to four, with the time of all and the steps of the longest.", "run_times": ["rough r²SCAN relaxations of a search, in our DFT code, 14 runs (168 to 169 atoms): 65 to 2,215 s each on 4 vCPUs (AMD EPYC, Intel Xeon).", "relaxations with a learned potential, and not DFT (169 atoms): 10 s on one shared H100.", "r²SCAN relaxation and single point, in our DFT code, 3 runs (168 to 169 atoms): 148 to 207 s each on 8 vCPUs (AMD EPYC).", "single points in HSE06, DD-PBE0, HISS, with the search for lower states, in our DFT code, 2 runs (168 to 169 atoms): 42 to 45 s each on one H100.", "HSE06 relaxation and single point, in our DFT code (169 atoms): 25 s on one H100.", "r²SCAN force constants by finite differences, in our DFT code, 2 runs (168 to 169 atoms): 237 to 248 s each on 8 vCPUs (AMD EPYC, Intel Xeon).", "the molecule F₂ in each method, with its modes, in our DFT code (2 atoms): 120 s on 8 vCPUs (AMD EPYC).", "HSE06 relaxation and single point, in our DFT code (168 atoms): 28 s on one H200.", "single points in r²SCAN, HSE06, DD-PBE0, HISS, with the search for lower states, in our DFT code (168 atoms): 114 s on one H200.", "single points in HSE06, with the search for lower states, in our DFT code (168 atoms): 34 s on one H200."]}